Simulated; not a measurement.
{"formula": "Na2Tm2US6", "space_group": "C2/m", "property": "effective masses", "method": {"name": "r²SCAN without spin–orbit coupling or phonons, as the bare bands' conductivity masses, averaged over each edge's carriers at 300 K", "program": "Our DFT code and BoltzTraP2 26.3.1"}, "notes": ["A carrier's mass is the harmonic mean over directions.", "The distance to the next band is the least at one k-point, among the states within 0.1 eV of the edge.", "The masses are averaged over magnetic domains.", "Real 4f levels, which are left out, can lie within the gap, and then take the place of a band edge.", "The moments are held in their order, which a real crystal may have lost at 300 K. Another order, even of nearly the same energy, can halve or double a heavy mass.", "Values are capped at 50 mₑ. A heavier mass is only rough, and the interpolation's noise can make it far too light.", "In reality an actinide's 5f bands are much changed by spin–orbit coupling and by correlation, which are left out, so the figures for any edge that is made of them are only a rough guide.", "The remaining notes are on the crystal's structure and ground state.", "Tm is calculated as trivalent, with its 4f electrons held in the core, so their moment and levels are left out. Its PAW file is pslibrary's, regenerated with an added f projector that was set by agreement with VASP.", "A partly filled 5f shell has several states in r²SCAN, and a calculation can end in one that is up to 0.1 eV per atom above the lowest, with another gap and another ranking of the magnetic orders.", "The ground state's moments on uranium are the spins alone, without the orbital moments that spin–orbit coupling brings. The real moments on uranium, and their order, may be quite different, or they may vanish.", "r²SCAN puts the filled 5f levels of uranium too high and the empty ones too low, so the real gap may be much wider than r²SCAN's.", "r²SCAN can choose the wrong magnetic order, or give one to a crystal that really has none."], "caution": "Some of these results are doubtful; see the notes after them.", "structure": {"cell": {"a": 6.829, "b": 11.879, "c": 7.018, "beta": 108.89}, "sites": [["Na", "4g", 0, 0.1685, 0], ["Tm", "4h", 0, 0.3337, 0.5], ["U", "2c", 0, 0, 0.5], ["S", "4i", 0.2579, 0, 0.2797], ["S", "8j", 0.2383, 0.1695, 0.7205]], "relaxed_in": "r²SCAN", "starting_structure": "a calculated one from the Alexandria database"}, "values": {"electron_mass_mₑ": 19, "electron_masses_by_direction_mₑ": {"at 8° from a": 11, "along b": 22, "at 8° from the normal to the ab plane": 36}, "electron_density_of_states_mass_mₑ": 12, "effective_density_of_conduction_states_at_300_K_per_cm3": 1e+21, "distance_to_the_next_conduction_band_of_its_spin_eV": 0.16, "hole_mass_mₑ": 45, "hole_masses_by_direction_mₑ": {"along b": 28, "at 2° from a": 47, "at 2° from the normal to the ab plane": "over 50"}, "hole_density_of_states_mass_mₑ": 20, "effective_density_of_valence_states_at_300_K_per_cm3": 2.2e+21, "distance_to_the_next_valence_band_of_its_spin_eV": 0.01}, "ground_state": {"method": "r²SCAN", "program": "our DFT code", "energy_above_hull_meV_per_atom": 25, "magnetic_order_without_4f_moments": "antiferromagnetic", "kind_of_order_is_decided_in_this_method": false}, "notes_on_the_results": {"notes": ["Holes: 28.5 mₑ along b, 47.1 at 2° from a and 94 at 2° from the normal to the ab plane, with a harmonic mean of 44.9. Their density-of-states mass, with all bands and valleys, is 19.6 mₑ. At the edge's own wavevector, the next band of its spin lies 0.02 eV lower. Among the states within 0.1 eV of the edge, that vertical distance falls to about 0.01 eV.", "The gap of these bands, 0.96 eV, is well under HSE06's, 2.81, so their edges may be other states than the real ones, or have other shapes.", "The magnetic cell is twice as large as the crystal's primitive cell. That folds the bands, so the next band can be the same one, brought from another wavevector.", "The remaining notes are on the crystal's structure and ground state.", "The magnetic order is undecided, since the lowest states are too close to rank with confidence.", "The gap depends on the order: in r²SCAN and on the same k-points, another state, with a net moment of 2.0 μB per formula unit, has a gap that is 0.11 eV narrower.", "In its magnetic order, a distortion strains the crystal by up to 0.3%, which is averaged out in the structure that is given."], "on_the_method": {"known_error": "We have no test on magnets or on bands as narrow as its electrons' and holes', whose masses depend strongly on the functional, and whose real carriers often hop as small polarons."}}, "run_times": {"this_property": ["Our DFT code, r²SCAN single point with band energies, 5 runs (22 atoms, 90 k-points, spin-polarised): from 5.7 min (bands at 234 k-points) to 11 min (bands at 320 k-points) on 16 vCPUs, summing to 46 min.", "BoltzTraP2, band interpolation and Boltzmann transport (22 atoms, 10 bands, 249 irreducible k-points): 3 s on 4 vCPUs (AMD EPYC).", "Together these used 12 vCPU-hours."]}}